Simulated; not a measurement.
{"material": "Au(111) on Mo-ended Mo₃Si(001) (A15 structure)", "family": "metal films on silicides and a germanide", "design": {"metal": "Au(111)", "substrate": "Mo3Si(001):Mo"}, "interface": "Au(111) on Mo-ended Mo₃Si(001) (A15 structure)", "metal_structure": "fcc", "model": "A clean film on a clean face, at 0 K. It is strained to a common cell with at least six of its atoms to a layer, and never to a smaller one or a multiple of that, even where the two lattices match, so it usually meets the face at many different sites. The work of adhesion is the work to part them, or twice the metal's surface energy if that is less. The contact angle follows from it by the Young–Dupré equation.", "method": "r²SCAN+rVV10 with PAW at 450 eV, in the DFT code. The learned potential PET-MAD searched for the face's reconstruction and the film's placing, and DFT relaxed the lowest that it found, with the ceramic's lower half held and the film's outer layers rigid. There is no dipole correction. Each material's crystal and surface energy, and an insulator's band edges, were calculated once beforehand, and aren't among this design's timed runs.", "check_against_measurements": {"summary": "No measurement of wetting was found for these crystals, so the values are unchecked. On insulating oxides and halides, the same method's changes were 0.73 J/m² off, against 0.84 for predicting none.", "properties": {}}, "warnings": ["This face's ending names its highest atoms, or an ionic crystal's highest cation, which needn't make up its whole outer plane."], "work_of_adhesion_J_per_m2": 2.45, "work_to_part_J_per_m2": 2.7, "work_to_part_before_sides_relax_J_per_m2": 3.29, "work_to_part_by_PET_MAD_J_per_m2": 2.18, "given_back_as_sides_relax_J_per_m2": {"film": 0.52, "ceramic": 0.06}, "contact_angle_degrees": 0, "metal_surface_energy_J_per_m2": 1.22, "ceramic_surface_energy_mean_of_both_faces_J_per_m2": 3.13, "first_layer_above_highest_ceramic_atom_angstrom": 1.9, "first_layer_to_nearest_ceramic_atom": {"Au–Mo": {"least_angstrom": 2.6, "mean_angstrom": 2.77, "film_atoms": 10, "film_atoms_near_the_least": 9, "near_means_within_angstrom": 0.35}, "Au–Si": {"least_angstrom": 2.81, "mean_angstrom": 3.7, "film_atoms": 10, "film_atoms_near_the_least": 1, "near_means_within_angstrom": 0.35}}, "in_the_top_angstrom_of_a_cell_of_the_bare_face": "1 Mo and 1 Si", "area_angstrom2": 71.3, "film_principal_strains": [0.0087, -0.0294], "angle_as_laid_between_film_shortest_in_plane_bond_and_face_shortest_repeat_degrees": 0.0, "k_mesh": [5, 2, 1], "crystals": ["Mo₃Si is indexed in Pm-3n, with a = 4.874 Å, as DFT relaxed it. It started from the Crystallography Open Database's entry 1539541, which PET-MAD relaxed first."], "structure_relaxed_by_PET_MAD": {"cell_angstrom": [[4.874, 0.0, 0.0], [0.0, 14.622, 0.0], [0.0, 0.0, 28.919]], "elements": ["Mo", "Mo", "Mo", "Mo", "Mo", "Mo", "Si", "Si", "Si", "Mo", "Mo", "Mo", "Mo", "Mo", "Mo", "Mo", "Mo", "Mo", "Si", "Si", "Si", "Mo", "Mo", "Mo", "Mo", "Mo", "Mo", "Mo", "Mo", "Mo", "Si", "Si", "Si", "Mo", "Mo", "Mo", "Mo", "Mo", "Mo", "Mo", "Mo", "Mo", "Si", "Si", "Si", "Mo", "Mo", "Mo", "Au", "Au", "Au", "Au", "Au", "Au", "Au", "Au", "Au", "Au", "Au", "Au", "Au", "Au", "Au", "Au", "Au", "Au", "Au", "Au", "Au", "Au", "Au", "Au", "Au", "Au", "Au", "Au", "Au", "Au", "Au", "Au", "Au", "Au", "Au", "Au", "Au", "Au", "Au", "Au"], "positions_angstrom": [[1.236, 14.621, 5.65], [1.236, 4.873, 5.65], [1.236, 9.747, 5.65], [3.637, 0.001, 5.65], [3.637, 4.875, 5.65], [3.637, 9.749, 5.65], [2.436, 2.437, 5.5], [2.436, 7.311, 5.5], [2.436, 12.185, 5.5], [4.874, 2.437, 6.526], [4.874, 7.311, 6.526], [4.874, 12.185, 6.526], [2.437, 3.648, 7.917], [2.437, 8.522, 7.917], [2.437, 13.396, 7.917], [2.437, 1.226, 7.917], [2.437, 6.1, 7.917], [2.437, 10.974, 7.917], [4.874, -0.0, 7.918], [4.874, 4.874, 7.918], [4.874, 9.748, 7.918], [0.0, 2.437, 9.074], [0.0, 7.311, 9.074], [0.0, 12.185, 9.074], [1.213, -0.0, 10.32], [1.218, 4.875, 10.36], [1.217, 9.747, 10.361], [3.66, -0.001, 10.32], [3.652, 4.875, 10.359], [3.652, 9.745, 10.361], [2.438, 2.441, 10.34], [2.435, 7.314, 10.39], [2.438, 12.186, 10.34], [4.876, 2.424, 11.552], [4.868, 7.311, 11.575], [4.876, 12.195, 11.552], [2.438, 3.649, 12.764], [2.429, 8.555, 12.841], [2.44, 13.428, 12.703], [2.442, 1.193, 12.704], [2.433, 6.066, 12.837], [2.44, 10.971, 12.766], [4.876, 0.002, 12.829], [4.87, 4.871, 12.806], [4.868, 9.754, 12.81], [0.008, 2.434, 13.93], [-0.032, 7.31, 13.958], [0.011, 12.194, 13.929], [7.211, 4.493, 15.411], [4.858, 2.962, 16.495], [7.253, 7.317, 15.484], [4.774, 5.808, 16.258], [7.206, 10.142, 15.423], [4.773, 8.81, 16.258], [7.325, 13.004, 15.454], [4.84, 11.66, 16.492], [7.33, 16.253, 15.461], [4.905, 14.627, 15.558], [4.275, 4.404, 18.726], [6.763, 2.876, 18.537], [4.281, 7.302, 18.637], [6.751, 5.832, 18.364], [4.277, 10.198, 18.726], [6.75, 8.771, 18.371], [4.265, 13.232, 18.635], [6.765, 11.717, 18.517], [4.264, 15.985, 18.617], [6.712, 14.607, 18.032], [5.957, 4.37, 21.051], [3.52, 2.908, 21.051], [5.957, 7.294, 21.051], [3.52, 5.832, 21.051], [5.957, 10.219, 21.051], [3.52, 8.756, 21.051], [5.957, 13.143, 21.051], [3.52, 11.681, 21.051], [5.957, 16.068, 21.051], [3.52, 14.605, 21.051], [7.582, 4.37, 23.419], [5.144, 2.908, 23.419], [7.582, 7.294, 23.419], [5.144, 5.832, 23.419], [7.582, 10.219, 23.419], [5.144, 8.756, 23.419], [7.582, 13.143, 23.419], [5.144, 11.681, 23.419], [7.582, 16.068, 23.419], [5.144, 14.605, 23.419]]}, "structure_relaxed_by_DFT": {"cell_angstrom": [[4.874, 0.0, 0.0], [0.0, 14.622, 0.0], [0.0, 0.0, 28.919]], "elements": ["Mo", "Mo", "Mo", "Mo", "Mo", "Mo", "Si", "Si", "Si", "Mo", "Mo", "Mo", "Mo", "Mo", "Mo", "Mo", "Mo", "Mo", "Si", "Si", "Si", "Mo", "Mo", "Mo", "Mo", "Mo", "Mo", "Mo", "Mo", "Mo", "Si", "Si", "Si", "Mo", "Mo", "Mo", "Mo", "Mo", "Mo", "Mo", "Mo", "Mo", "Si", "Si", "Si", "Mo", "Mo", "Mo", "Au", "Au", "Au", "Au", "Au", "Au", "Au", "Au", "Au", "Au", "Au", "Au", "Au", "Au", "Au", "Au", "Au", "Au", "Au", "Au", "Au", "Au", "Au", "Au", "Au", "Au", "Au", "Au", "Au", "Au", "Au", "Au", "Au", "Au", "Au", "Au", "Au", "Au", "Au", "Au"], "positions_angstrom": [[1.236, 14.621, 5.65], [1.236, 4.873, 5.65], [1.236, 9.747, 5.65], [3.637, 0.001, 5.65], [3.637, 4.875, 5.65], [3.637, 9.749, 5.65], [2.436, 2.437, 5.5], [2.436, 7.311, 5.5], [2.436, 12.185, 5.5], [4.874, 2.437, 6.526], [4.874, 7.311, 6.526], [4.874, 12.185, 6.526], [2.437, 3.648, 7.917], [2.437, 8.522, 7.917], [2.437, 13.396, 7.917], [2.437, 1.226, 7.917], [2.437, 6.1, 7.917], [2.437, 10.974, 7.917], [4.874, -0.0, 7.918], [4.874, 4.874, 7.918], [4.874, 9.748, 7.918], [0.0, 2.437, 9.074], [0.0, 7.311, 9.074], [0.0, 12.185, 9.074], [1.21, -0.0, 10.341], [1.216, 4.874, 10.377], [1.216, 9.748, 10.378], [3.659, -0.0, 10.342], [3.647, 4.875, 10.376], [3.647, 9.747, 10.377], [2.434, 2.434, 10.322], [2.43, 7.311, 10.373], [2.434, 12.186, 10.323], [4.87, 2.426, 11.523], [4.859, 7.311, 11.547], [4.87, 12.196, 11.523], [2.429, 3.628, 12.756], [2.421, 8.545, 12.829], [2.434, 13.418, 12.715], [2.434, 1.204, 12.715], [2.421, 6.074, 12.828], [2.429, 10.992, 12.76], [4.871, -0.0, 12.828], [4.859, 4.856, 12.834], [4.86, 9.765, 12.835], [-0.0, 2.381, 13.886], [-0.05, 7.309, 13.913], [-0.0, 12.24, 13.886], [7.183, 4.452, 15.428], [4.819, 2.996, 16.409], [7.221, 7.304, 15.485], [4.725, 5.793, 16.168], [7.185, 10.153, 15.431], [4.728, 8.812, 16.173], [7.293, 12.993, 15.507], [4.819, 11.61, 16.406], [7.293, 16.235, 15.51], [4.828, 14.618, 15.637], [4.324, 4.428, 18.617], [6.83, 2.878, 18.368], [4.346, 7.301, 18.527], [6.807, 5.833, 18.164], [4.325, 10.178, 18.617], [6.808, 8.769, 18.169], [4.335, 13.24, 18.516], [6.83, 11.726, 18.365], [4.334, 15.985, 18.516], [6.776, 14.613, 17.882], [5.99, 4.376, 20.85], [3.553, 2.914, 20.85], [5.99, 7.3, 20.85], [3.553, 5.838, 20.85], [5.99, 10.225, 20.85], [3.553, 8.763, 20.85], [5.99, 13.149, 20.85], [3.553, 11.687, 20.85], [5.99, 16.074, 20.85], [3.553, 14.612, 20.85], [7.614, 4.376, 23.217], [5.177, 2.914, 23.217], [7.614, 7.3, 23.217], [5.177, 5.838, 23.217], [7.614, 10.225, 23.217], [5.177, 8.763, 23.217], [7.614, 13.149, 23.217], [5.177, 11.687, 23.217], [7.614, 16.074, 23.217], [5.177, 14.612, 23.217]]}, "work_of_adhesion_is_capped": "The calculated work to part is larger than the metal's own work of cohesion, so the work of adhesion is the latter. The work to part is the interface's, and a margin of under about 0.1 J/m² doesn't settle which would break first.", "run_times": ["search of a film's placings with PET-MAD (88 atoms): 78 s on 16 vCPUs (AMD EPYC).", "r²SCAN+rVV10 relaxation of a slab, 5 runs (40 to 88 atoms): 34 to 650 s each on 16 vCPUs (AMD EPYC, Intel Xeon)."]}